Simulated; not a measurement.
{"film": "amorphous La₂O₃", "guest": "Ga", "method": "Plane-wave PAW DFT in our DFT code, at Γ, in fixed periodic cells with one added atom of the guest. Many starts were proposed by a learned potential, and r²SCAN found every structure here, with a cutoff of 330 eV, coarse grids and a held total spin. Energies are single points at those structures, with a free spin and the program's search for lower electronic states, in r²SCAN, r²SCAN+rVV10 and PBEsol at 570 eV, and in HSE06 and DD-PBE0 at 510 eV. (The cutoffs are smooth, and the program's warnings quote their upper ends, 10% higher.) Another method may prefer another site, spin or path than r²SCAN's. DD-PBE0 is PBE0 with 1/ε∞ of exact exchange, here 0.24. A full shell with a wide gap was tested for a magnetic state only in r²SCAN. There is no spin–orbit coupling, and no thermal or zero-point term. A cell's highest filled and lowest empty Kohn–Sham levels are given where they lie at the guest, shifted for its images, which can put them outside the gap.", "cells": "The film is modelled by 6 periodic cells, with no surface, which were chosen from 9 for a low energy and a wide gap. First the learned potential PET-MAD-S 1.6 quenched them from the melt at a median rate of about 400 K/ps, with springs to keep hot anions from pairing. r²SCAN, in an earlier build of our DFT code, then aged each by keeping whichever of over 100 local disturbances lowered it, and r²SCAN+rVV10 relaxed it to zero stress. This record uses 2 of them. Cell 2 is left out, as its film partly crystallised during the searches.", "check_against_measurements": "We found no measured energy of solution or charge level to check these against. Ten ions' bonds in silica, two silicate glasses and As₂Se₃ were a mean of 3.7% from those in X-ray absorption, and mostly too long, which missed our mark of 3%. The measured ions have compensating charges nearby, which these lack, and six are in a glass of another composition.", "known_errors": "Cells scatter by a median 0.14 eV, and in 10 trials another seed's first search moved the stablest energy by a mean of 0.15 eV (each about 6% of a typical one), and at worst by 0.65 eV. In cells four times as large, 9 energies at charge +1 moved by a mean of 0.02 eV (about 1%), 16 at +2 by 0.10 eV (2%), and 10 at higher charges by 0.25 eV (5%), and at worst by 0.53 eV. About a tenth of charged sites have a potential that is centred away from the guest, and can be further off. VASP's r²SCAN, at the same structures, differed from 21 energies of solution by a mean of 0.04 eV (1.5%). A search twice as hard found a site over 0.1 eV lower for 16 of 81 charges, and ended that much higher for 3. Real films have rarer and deeper sites, and other defects, than a few small cells do, and their density may differ.", "film_alone": {"atoms_in_a_cell": {"La": 42, "O": 63}, "density_g_per_cm3": 6.2, "r²SCAN_permittivity_at_Γ_as_a_median_of_three_cells": {"static": 26.45, "optical": 4.24}, "gap_at_Γ_eV": {"r²SCAN": 3.77, "r²SCAN+rVV10": 3.68, "PBEsol": 3.3, "HSE06": 4.79, "DD-PBE0": 5.44}}, "definitions": "An energy of solution is that of moving one atom from its own crystal (orthorhombic (α) Ga, relaxed in each semilocal method on a dense mesh), or from the vacuum, to the lowest site found in a cell. Any electrons go to or from the middle of that method's gap. A real contact sets another Fermi level, and each eV higher adds the charge × 1 eV, so a negative energy needn't mean that the metal dissolves. A charge is the whole cell's, and needn't be the guest's oxidation state. Its images are corrected by Kumagai and Oba's scheme. Charges from 0 to +3 were tried. A learned potential relaxed over 100 starts in a cell, in its voids and its bonds, and at each charge r²SCAN relaxed the lowest few and some others. In cell 1 r²SCAN also started from low sites found there for Rh, Ir and Sb. In cell 2 r²SCAN also started from low sites found there for Al, Sc, Sn and Zn. In cell 3 r²SCAN also started from low sites found there for Pt, Au and Mo. The guest replaces no atom, so a slow reaction with the film could end lower. A charge has values only if r²SCAN leaves no loose electron, hole or spin in the film in at least half of the cells, though the film's own bonds may take up or give a pair of electrons. A level under 0 or over the gap lies in a band. Two of the film's atoms count as bonded up to 0.33 Å over their covalent radii's sum, unless both are Si, Ge, B or P and they share two or more N, O or C neighbours. A bond is listed as broken or made only if their distance also changes by over 0.5 Å, and a metal's contacts with metals, Si or Ge aren't listed.", "references'_moments_μB": {"the_free_atom": 1.0}, "methods_agree_on": {"the_sign_from_its_crystal": true, "the_sign_from_the_free_atom": true}, "doubts": ["Some of these results are doubtful; see the notes after them."], "notes_on_the_results": {"doubts": ["At charge 0 in cell 3, in r²SCAN, r²SCAN+rVV10, PBEsol, HSE06 and DD-PBE0, an electron lies in the film, away from the guest.", "At charge +1 in cell 1, the film ends 0.93 eV lower in r²SCAN once the guest is taken out again, and that gain isn't counted.", "At charge +1, the cells' sites rank quite differently in PBEsol, HSE06 and DD-PBE0 than in r²SCAN, so the mean there is probably too high, and its levels unsure.", "At charge +2 in cell 1, in r²SCAN, r²SCAN+rVV10, PBEsol, HSE06 and DD-PBE0, an electron lies in the film, away from the guest.", "At charge +2 in cell 1, the film ends 0.93 eV lower in r²SCAN once the guest is taken out again, and that gain isn't counted.", "At charge +2, the cells' sites rank quite differently in PBEsol, HSE06 and DD-PBE0 than in r²SCAN, so the mean there is probably too high, and its levels unsure.", "At charge +3 in cell 1, the film ends 0.98 eV lower in r²SCAN once the guest is taken out again, and that gain isn't counted.", "At charge +3, the cells' sites rank quite differently in PBEsol, HSE06 and DD-PBE0 than in r²SCAN, so the mean there is probably too high, and its levels unsure."]}, "run_times": ["the guest's starting places, by geometry alone, 2 runs: 11 to 14 s each on 4 vCPUs (Intel Xeon).", "relaxations with a learned potential, and not DFT, 16 runs (106 atoms): 4 to 18 s each on one shared H100.", "relaxations at each charge, in r²SCAN at the searches' cutoff, in our DFT code, 2 runs (106 atoms): 4,550 to 5,542 s each on 8 vCPUs (AMD EPYC 9755).", "relaxations at each charge, in r²SCAN at the searches' cutoff, in our DFT code, 9 runs (106 atoms): 256 to 2,562 s each on 4 vCPUs (AMD EPYC, AMD EPYC 9755, Intel Xeon).", "relaxations of the film with the guest taken out, in r²SCAN at the searches' cutoff, in our DFT code, 3 runs (105 atoms): 539 to 1,170 s each on 4 vCPUs (AMD EPYC 9755).", "single points in r²SCAN, with the search for lower states, in our DFT code, 3 runs (105 atoms): 253 to 351 s each on 8 vCPUs (AMD EPYC 9755).", "single points in r²SCAN, then r²SCAN+rVV10, then PBEsol, with the search for lower states, in our DFT code, 10 runs (105 to 106 atoms): 85 to 593 s each on 8 vCPUs (AMD EPYC, AMD EPYC 9755).", "single points in HSE06, then DD-PBE0, with the search for lower states, in our DFT code, 2 runs (105 atoms): 14 to 15 s each on one H200.", "single points in HSE06, then DD-PBE0, with the search for lower states, in our DFT code, 8 runs (106 atoms): 17 to 58 s each on one H100.", "the free atom in r²SCAN, in our DFT code (1 atoms): 166 s on 8 vCPUs (AMD EPYC).", "the free atom in r²SCAN+rVV10, in our DFT code (1 atoms): 173 s on 8 vCPUs (AMD EPYC).", "the free atom in PBEsol, in our DFT code (1 atoms): 154 s on 8 vCPUs (AMD EPYC).", "the free atom in HSE06, in our DFT code (1 atoms): 164 s on 8 vCPUs (AMD EPYC).", "the free atom in DD-PBE0, in our DFT code (1 atoms): 156 s on 8 vCPUs (AMD EPYC).", "the guest's own crystal, relaxed in r²SCAN, in our DFT code (4 atoms): 36 s on 8 vCPUs (AMD EPYC).", "the guest's own crystal, relaxed in r²SCAN+rVV10, in our DFT code (4 atoms): 31 s on 8 vCPUs (AMD EPYC).", "the guest's own crystal, relaxed in PBEsol, in our DFT code (4 atoms): 22 s on 8 vCPUs (AMD EPYC)."]}